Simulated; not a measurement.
{"title": "First ligand exchange, on hydroxylated MgO(111), with 13.1 bridging OH per nm²: SiMe₃(NMe₂) binds at O–H and loses NMe₂ as HNMe₂", "sort": "first ligand exchange", "process": "Steps of this sort occur in an inhibitor's adsorption for area-selective deposition. These molecules and this surface are one of many combinations that were calculated for comparison, and need not be a working process.", "equation": "O–H* + SiMe₃(NMe₂) → O–SiMe₃* + HNMe₂", "notation": "A star marks what is bound to the surface. Me is methyl and NMe₂ is dimethylamido.", "surface": "hydroxylated MgO(111), with 13.1 bridging OH per nm²", "molecules": ["SiMe₃(NMe₂), (dimethylamino)trimethylsilane (DMATMS)", "HNMe₂, dimethylamine"], "series": [{"series": "on several surfaces: SiMe₃(NMe₂) binds at X–H and loses NMe₂ as HNMe₂", "what_changes": "the surface", "here": "hydroxylated MgO(111), with 13.1 bridging OH per nm²"}], "method": {"slab": "The slab was cut from the bulk crystal, with 3 layers of Mg, of which the lowest is held. Both its outer planes are of OH. The cell has r²SCAN+rVV10's own lattice constants. For this record DFT relaxed all but the 36 held atoms of the slab's 108 (Mg₃₆H₂₄O₄₈), in a periodic cell of 10.28 by 10.28 Å at 120° (0.91 nm²) that is 27.5 Å high.", "dft": "Plane-wave PAW DFT in our DFT code, with a cutoff of 540 eV (around which the plane waves fade out), the Γ point alone, Gaussian smearing of 0.01 eV and a dipole correction. Each gas is one molecule in a box, at the same cutoff. Structures were converged on r²SCAN+rVV10's own forces, to 0.03 eV/Å unless a doubt says otherwise, by our optimiser, in which a learned potential only chooses the next point. Each energy is then a single point with a search for lower electronic states, magnetic ones included. The values in HSE06-D3(BJ), rev-vdW-DF2, RPBE and ωB97M-V are such single points on r²SCAN+rVV10's structures, and not those methods' own minima or saddles. RPBE has no dispersion term, so can put a state that dispersion binds, as it does a large adsorbed molecule, far too high.", "search": "Paths were searched with the potential PET-MAD (PET-MAD-S 1.6, learned from r²SCAN without spin), with D3(BJ) added. From 3 choices of reacting atoms it relaxed 199 poses with the bonds half made, tried to climb from 14 of them to saddles, and drove the bonds from 20 other starts, and found 31 paths, repeats included. The choices were of these sorts: at an OH bonded to three Mg, with that group's own hydrogen; at an OH bonded to three Mg, with the proton of a neighbour, an OH bonded to three Mg. A second learned potential made 130 further searches for saddles and relaxed 200 poses of the adsorbed gas. The path that is given began as the second potential's proposal. 3 of the lowest paths were then tried in DFT. The record gives one that runs downhill from the gas if there is one, and otherwise the lowest, preferring those without side reactions. Each saddle has a negative curvature in DFT, and was followed down on both sides. A lower path, or another reaction altogether, may exist. Any barrier between the gas and the path's start wasn't searched for in DFT.", "zero_point_terms": "They are harmonic, from the vibrations of 16 atoms at and around the reacting bonds, with all the others held. Each is for r²SCAN+rVV10's own states, and needn't suit a method whose value is between others. None is given for a value whose free molecule isn't wholly among those atoms.", "warnings": "The optimiser's points go through the program's interface for dynamics, which can warn of a trajectory's energy whenever the search jumps to an unrelated structure. A real change of electronic state at a given structure shows against its single point, and is then listed as a doubt."}, "known_errors": ["This sort of step missed our check against measurements. Against 4 measured apparent activation energies, of silanes with silica's OH and of water with Al–CH₃, with zero-point terms added, r²SCAN+rVV10 was off by 0.27 eV on average (31% of their mean size), and too low in 2. On the same structures the error was 0.26 eV (30%) in HSE06-D3(BJ), 0.28 eV (33%) in rev-vdW-DF2, 0.48 eV (56%) in RPBE. Of 5 differences over 0.3 eV between those cases, r²SCAN+rVV10 had the right sign in 3, and was off by 0.45 eV (55%) on average. One reference was measured in supercritical CO₂, and one is our slope through two measured rates. No barrier of a metal precursor, or on a nitride, was checked. As a rough test of energies, one molecule's ligand exchanges in r²SCAN+rVV10 released this share of a whole cycle's measured heat, which includes the film's condensation: 72% for Al₂O₃.", "In 97 random steps of this kind, searched with one potential, a second search with twice the tries found a path more than 0.1 eV lower, or one with no barrier, in 16, where barriers averaged 0.9 eV. Three slower ones hadn't ended, and neither search can find a mechanism that wasn't among its routes.", "On our structures, mostly of non-metals, VASP's single points repeated 133 of r²SCAN+rVV10's barriers to 0.008 eV on average (1% of their mean size), and 159 reaction energies to 0.012 eV (1%). A finer k-mesh moved such values by under 0.01 eV on average (under 1%), and by 0.17 eV at most.", "Energies are electronic ones, extrapolated to no smearing, with no zero-point, thermal or entropy terms and no spin–orbit coupling. They hold for this slab and coverage, and the slab's size wasn't varied for this case."], "doubts": ["Some of these results are doubtful; see the notes after them."], "reacting_bonds": {"site_and_mechanism": "at an OH bonded to three Mg, with the proton of a neighbour, an OH bonded to three Mg", "bonds_to_form": ["H106–N123", "Si109–O91"], "bonds_to_break": ["O94–H106"], "pairs_that_the_search_drew_together": ["H103–O94"], "bonds_free_to_break_or_stay": ["Si109–N123", "O91–H103"]}, "outcome": "Two saddles were found on the path.", "values": [{"quantity": "barrier, for a part of the step", "definition": "The energy of saddle 1 less that of the path's start. It's the path's largest rise from a minimum to a later saddle.", "eV": {"r²SCAN+rVV10": 1.98, "HSE06-D3(BJ)": 1.92, "rev-vdW-DF2": 1.88, "RPBE": 2.25, "ωB97M-V": 2.03}, "agreement": "The slab's 4 methods with dispersion span 0.15 eV, or 8% of r²SCAN+rVV10's value.", "zero_point_term_to_add_eV": {"r²SCAN+rVV10": -0.02}}, {"quantity": "saddle's energy from the gas, for a part of the step", "definition": "The energy of saddle 1 less that of the reactants apart. It's negative where the saddle lies below the gas's level.", "eV": {"r²SCAN+rVV10": 1.37, "HSE06-D3(BJ)": 1.16, "rev-vdW-DF2": 1.37, "RPBE": 2.67, "ωB97M-V": 1.39}, "agreement": "The slab's 4 methods with dispersion agree on the sign, and span 0.23 eV, or 17% of r²SCAN+rVV10's value. RPBE, without dispersion, has the same sign as r²SCAN+rVV10."}, {"quantity": "reverse barrier, for a part of the step", "definition": "The energy of saddle 1 less that of the path's end. It's the largest such rise on the way back from the path's end.", "eV": {"r²SCAN+rVV10": 2.74, "HSE06-D3(BJ)": 2.76, "rev-vdW-DF2": 2.56, "RPBE": 2.52, "ωB97M-V": 2.8}, "agreement": "The slab's 4 methods with dispersion span 0.24 eV, or 9% of r²SCAN+rVV10's value.", "zero_point_term_to_add_eV": {"r²SCAN+rVV10": -0.09}}, {"quantity": "largest rise", "definition": "Each method's own largest rise from one state to a later one, between the reactants and the products, among the states that it calculated. In r²SCAN+rVV10 it's from the path's start to saddle 1.", "eV": {"r²SCAN+rVV10": 1.98, "HSE06-D3(BJ)": 1.92, "rev-vdW-DF2": 1.88, "RPBE": 2.67, "ωB97M-V": 2.03}, "agreement": "The slab's 4 methods with dispersion span 0.15 eV, or 8% of r²SCAN+rVV10's value.", "zero_point_term_to_add_eV": {"r²SCAN+rVV10": -0.02}}, {"quantity": "adsorption energy", "definition": "The energy of the path's start less that of the reactants apart. It's negative where the gas binds, before it reacts. Only places near the reacting sites were searched.", "eV": {"r²SCAN+rVV10": -0.61, "HSE06-D3(BJ)": -0.76, "rev-vdW-DF2": -0.51, "RPBE": 0.43, "ωB97M-V": -0.65}, "agreement": "The slab's 4 methods with dispersion agree on the sign, and span 0.25 eV, or 41% of r²SCAN+rVV10's value. RPBE, without dispersion, has the opposite sign to r²SCAN+rVV10."}, {"quantity": "reaction energy", "definition": "The energy of the products apart less that of the reactants apart. It's negative where the step releases energy. The surface after was relaxed from this path's end, and may not be in its lowest form.", "eV": {"r²SCAN+rVV10": -0.84, "HSE06-D3(BJ)": -1.03, "rev-vdW-DF2": -0.71, "RPBE": -0.06, "ωB97M-V": -0.88}, "agreement": "The slab's 4 methods with dispersion agree on the sign, and span 0.32 eV, or 38% of r²SCAN+rVV10's value. RPBE, without dispersion, has the same sign as r²SCAN+rVV10."}, {"quantity": "reaction energy before anything leaves", "definition": "The energy of the path's end less that of the reactants apart.", "eV": {"r²SCAN+rVV10": -1.36, "HSE06-D3(BJ)": -1.6, "rev-vdW-DF2": -1.19, "RPBE": 0.15, "ωB97M-V": -1.42}, "agreement": "The slab's 4 methods with dispersion agree on the sign, and span 0.41 eV, or 30% of r²SCAN+rVV10's value. RPBE, without dispersion, has the opposite sign to r²SCAN+rVV10."}, {"quantity": "desorption energy of what leaves", "definition": "The energy of the products apart less that of the path's end. It includes the surface's relaxation afterwards, and no barrier to it was searched for.", "eV": {"r²SCAN+rVV10": 0.53, "HSE06-D3(BJ)": 0.57, "rev-vdW-DF2": 0.48, "RPBE": -0.22, "ωB97M-V": 0.54}, "agreement": "The slab's 4 methods with dispersion agree on the sign, and span 0.09 eV, or 17% of r²SCAN+rVV10's value. RPBE, without dispersion, has the opposite sign to r²SCAN+rVV10."}], "notes": ["Where two minima follow each other on the path, the saddle between them wasn't located. They can differ in conformation or in bonding.", "A separate search over sites and conformers found no product of this equation alone that lies more than 0.05 eV below this path's.", "No rate is given, since the barrier or the vibrations that were calculated don't support one."], "states": {"about": "All of these are r²SCAN+rVV10's, unless a key names another method. An atom's number is its place in the cell, and a bonded neighbour is any atom within about 1.3 times the sum of the covalent radii, which at a saddle can be a mere contact. Energies count from the surface before the step, with any arriving gas far away. An imaginary wavenumber is from DFT's curvature along a direction that the optimiser's model gave, so its size is a lower limit. Stiff vibrations are the harmonic ones above 1300 cm⁻¹, of the atoms around the reacting bonds alone. A slab's gap and edges are those of the whole thin slab at its k-points, surface states and underside included, so they aren't the material's own. Where a molecule has no bound empty level, its LUMO is a state of its box. The dipole is the whole cell's, and is positive where its positive end is on top.", "in_order": [{"state": "the surface before the step", "is": "a minimum", "lengths_Å": {"O94–H106": 0.95, "H103–O94": 3.12, "O91–H103": 0.95}, "stiff_vibrations_per_cm": [3932, 3933], "bonded_neighbours_Å": {"O91": "H103 0.95, Mg80 2.02, Mg79 2.02, Mg77 2.02", "O94": "H106 0.95, Mg83 2.02, Mg82 2.02, Mg79 2.02", "H103": "O91 0.95", "H106": "O94 0.95"}, "bader_charges_e": {"O91": -1.43, "O94": -1.43, "H103": 0.54, "H106": 0.54}, "gap_eV": {"r²SCAN+rVV10": 3.25, "HSE06-D3(BJ)": 3.86}, "band_edges_from_the_vacuum_eV": {"r²SCAN+rVV10": {"highest_filled": -3.82, "lowest_empty": -0.57}, "HSE06-D3(BJ)": {"highest_filled": -4.51, "lowest_empty": -0.66}}, "dipole_e_Å": 0.0}, {"state": "the arriving gas", "is": "a molecule of SiC₅H₁₅N", "lengths_Å": {"Si109–N123": 1.73}, "bonded_neighbours_Å": {"Si109": "N123 1.73, C114 1.87, C110 1.87, C118 1.88", "N123": "C124 1.45, C122 1.45, Si109 1.73"}, "bader_charges_e": {"Si109": 3.02, "N123": -1.51}, "homo_lumo_gap_eV": {"r²SCAN+rVV10": 4.76, "HSE06-D3(BJ)": 5.13}}, {"state": "the path's start", "is": "a minimum", "energy_eV": -0.61, "lengths_Å": {"H106–N123": 3.97, "Si109–O91": 4.08, "O94–H106": 0.95, "H103–O94": 3.07, "Si109–N123": 1.75, "O91–H103": 0.96}, "stiff_vibrations_per_cm": [3899, 3935], "bonded_neighbours_Å": {"O91": "H103 0.96, Mg79 2.01, Mg77 2.02, Mg80 2.03", "O94": "H106 0.95, Mg79 2.01, Mg83 2.01, Mg82 2.02", "H103": "O91 0.96", "H106": "O94 0.95", "Si109": "N123 1.75, C110 1.87, C114 1.87, C118 1.88", "N123": "C124 1.46, C122 1.46, Si109 1.75"}, "bader_charges_e": {"O91": -1.44, "O94": -1.43, "H103": 0.55, "H106": 0.54, "Si109": 3.0, "N123": -1.49, "sum over the atoms from the gas": 0.0}, "gap_eV": {"r²SCAN+rVV10": 3.11, "HSE06-D3(BJ)": 3.64}, "dipole_e_Å": 0.01}, {"state": "saddle 1", "is": "a saddle", "energy_eV": 1.37, "lengths_Å": {"H106–N123": 2.86, "Si109–O91": 1.96, "O94–H106": 0.95, "H103–O94": 2.35, "Si109–N123": 1.93, "O91–H103": 0.97}, "angles_deg": {"O94–H106–N123": 119, "Si109–N123–H106": 105, "N123–Si109–O91": 81, "H103–O91–Si109": 96}, "imaginary_wavenumber_per_cm": 59, "stiff_vibrations_per_cm": [3639, 3925], "bonded_neighbours_Å": {"O91": "H103 0.97, Si109 1.96", "O94": "H106 0.95, Mg79 1.98, Mg83 2.01, Mg82 2.03", "H103": "O91 0.97", "H106": "O94 0.95", "Si109": "C110 1.90, C114 1.94, C118 1.95, N123 1.93, O91 1.96", "N123": "C122 1.45, C124 1.46, Si109 1.93"}, "bader_charges_e": {"O91": -1.45, "O94": -1.46, "H103": 0.57, "H106": 0.57, "Si109": 3.0, "N123": -1.35}, "gap_eV": {"r²SCAN+rVV10": 2.35, "HSE06-D3(BJ)": 2.82}, "dipole_e_Å": -0.98, "other_bonds_since_the_reactants": "Mg77–O91, Mg79–O91 and Mg80–O91 parted"}, {"state": "intermediate 1", "is": "a minimum", "energy_eV": 1.28, "lengths_Å": {"H106–N123": 3.51, "Si109–O91": 1.77, "O94–H106": 0.96, "H103–O94": 2.44, "Si109–N123": 2.09, "O91–H103": 0.97}, "other_bonds_since_the_reactants": "Mg77–O91, Mg79–O91 and Mg80–O91 parted"}, {"state": "saddle 2", "is": "a saddle", "energy_eV": 1.3, "lengths_Å": {"H106–N123": 3.29, "Si109–O91": 1.73, "O94–H106": 0.96, "H103–O94": 2.53, "Si109–N123": 2.38, "O91–H103": 0.98}, "angles_deg": {"O94–H106–N123": 117, "Si109–N123–H106": 76, "N123–Si109–O91": 80, "H103–O91–Si109": 102}, "imaginary_wavenumber_per_cm": 86, "stiff_vibrations_per_cm": [3512, 3910], "bonded_neighbours_Å": {"O91": "H103 0.98, Si109 1.73", "O94": "H106 0.96, Mg79 1.98, Mg83 2.01, Mg82 2.02", "H103": "O91 0.98", "H106": "O94 0.96", "Si109": "O91 1.73, C118 1.89, C110 1.89, C114 1.93, N123 2.38", "N123": "C122 1.44, C124 1.45, Si109 2.38"}, "bader_charges_e": {"O91": -1.5, "O94": -1.44, "H103": 0.6, "H106": 0.56, "Si109": 3.0, "N123": -1.19}, "gap_eV": {"r²SCAN+rVV10": 1.68, "HSE06-D3(BJ)": 2.12}, "dipole_e_Å": -1.02, "other_bonds_since_the_reactants": "Mg77–O91, Mg79–O91 and Mg80–O91 parted"}, {"state": "intermediate 2", "is": "a minimum", "energy_eV": -1.35, "lengths_Å": {"H106–N123": 4.3, "Si109–O91": 1.62, "O94–H106": 0.95, "H103–O94": 4.7, "Si109–N123": 4.34, "O91–H103": 4.61}, "stiff_vibrations_per_cm": [1474, 3501, 3976], "bonded_neighbours_Å": {"O91": "Si109 1.62, Mg80 2.13, Mg77 2.13, Mg79 2.13", "O94": "H106 0.95, Mg79 1.99, Mg82 1.99, Mg83 2.00", "H103": "N123 1.01", "H106": "O94 0.95", "Si109": "O91 1.62, C110 1.89, C118 1.89, C114 1.89", "N123": "H103 1.01, C124 1.46, C122 1.46"}, "bader_charges_e": {"O91": -1.7, "O94": -1.45, "H103": 0.35, "H106": 0.56, "Si109": 3.06, "N123": -1.04}, "gap_eV": {"r²SCAN+rVV10": 3.27, "HSE06-D3(BJ)": 3.87}, "dipole_e_Å": -0.13, "other_bonds_since_the_reactants": "H103–N123 formed"}, {"state": "the path's end", "is": "a minimum", "energy_eV": -1.36, "lengths_Å": {"H106–N123": 1.02, "Si109–O91": 1.62, "O94–H106": 3.97, "H103–O94": 0.95, "Si109–N123": 4.46, "O91–H103": 3.08}, "stiff_vibrations_per_cm": [1517, 3421, 3956], "bonded_neighbours_Å": {"O91": "Si109 1.62, Mg77 2.12, Mg79 2.12, Mg80 2.13", "O94": "H103 0.95, Mg82 1.99, Mg79 2.00, Mg83 2.00", "H103": "O94 0.95", "H106": "N123 1.02", "Si109": "O91 1.62, C118 1.89, C110 1.89, C114 1.89", "N123": "H106 1.02, C122 1.45, C124 1.45"}, "bader_charges_e": {"O91": -1.7, "O94": -1.45, "H103": 0.56, "H106": 0.4, "Si109": 3.05, "N123": -1.07}, "gap_eV": {"r²SCAN+rVV10": 3.27, "HSE06-D3(BJ)": 3.87}, "dipole_e_Å": -0.36}, {"state": "the surface after the step", "is": "a minimum", "lengths_Å": {"Si109–O91": 1.62, "H103–O94": 0.95, "O91–H103": 3.12}, "stiff_vibrations_per_cm": [3970], "bonded_neighbours_Å": {"O91": "Si109 1.62, Mg79 2.13, Mg77 2.13, Mg80 2.13", "O94": "H103 0.95, Mg79 1.99, Mg83 2.00, Mg82 2.00", "H103": "O94 0.95", "Si109": "O91 1.62, C110 1.89, C114 1.89, C118 1.89"}, "bader_charges_e": {"O91": -1.7, "O94": -1.45, "H103": 0.56, "Si109": 3.06}, "gap_eV": {"r²SCAN+rVV10": 3.27, "HSE06-D3(BJ)": 3.87}, "band_edges_from_the_vacuum_eV": {"r²SCAN+rVV10": {"highest_filled": -4.45, "lowest_empty": -1.18}, "HSE06-D3(BJ)": {"highest_filled": -5.16, "lowest_empty": -1.29}}, "dipole_e_Å": -0.32}, {"state": "the leaving gas", "is": "a molecule of C₂H₇N", "lengths_Å": {"H106–N123": 1.01}, "stiff_vibrations_per_cm": [1477, 3517], "bonded_neighbours_Å": {"H106": "N123 1.01", "N123": "H106 1.01, C122 1.45, C124 1.45"}, "bader_charges_e": {"H106": 0.34, "N123": -1.03}, "homo_lumo_gap_eV": {"r²SCAN+rVV10": 5.15, "HSE06-D3(BJ)": 5.61}}]}, "structures": {"about": "Positions in Å of the reacting groups and the atoms that hold them, with the vacuum along +z. The slab is periodic in its plane, so two bonded atoms may be printed a cell apart. The minima and saddles are r²SCAN+rVV10's.", "the path's start": "Mg77 1.72 5.93 12.89; Mg79 4.28 4.45 12.88; Mg80 4.28 7.41 12.82; Mg82 6.85 2.96 12.87; Mg83 6.85 5.93 12.88; O91 3.44 5.94 13.94; O94 5.99 4.45 13.94; H103 3.61 6.15 14.86; H106 5.98 4.42 14.90; Si109 2.78 7.40 17.69; C110 1.88 8.94 17.11; H111 2.30 9.85 17.54; H112 1.90 9.03 16.03; H113 0.84 8.89 17.43; C114 1.89 5.86 17.13; H115 1.97 5.72 16.05; H116 0.82 5.95 17.38; H117 2.26 4.97 17.63; C118 2.86 7.42 19.57; H119 3.39 6.54 19.95; H120 1.86 7.41 20.01; H121 3.37 8.31 19.94; C122 5.20 8.60 17.18; N123 4.39 7.40 17.00; C124 5.19 6.20 17.20; H125 4.61 9.49 16.97; H126 6.05 8.59 16.50; H127 5.60 8.69 18.21; H128 4.59 5.30 17.00; H129 5.60 6.12 18.22; H130 6.03 6.18 16.50", "saddle 1": "Mg77 1.68 5.93 12.88; Mg79 4.29 4.39 12.84; Mg80 4.31 7.48 12.82; Mg82 6.85 2.97 12.88; Mg83 6.86 5.94 12.88; O91 3.48 5.98 14.79; O94 5.96 4.47 13.91; H103 4.45 6.06 14.75; H106 6.05 4.40 14.85; Si109 3.35 6.40 16.70; C110 2.71 8.18 16.87; H111 3.46 8.97 16.93; H112 2.00 8.46 16.09; H113 2.16 8.22 17.82; C114 1.66 5.45 16.66; H115 0.97 5.80 15.89; H116 1.16 5.56 17.63; H117 1.82 4.38 16.52; C118 3.60 5.83 18.54; H119 3.72 4.74 18.62; H120 2.71 6.07 19.11; H121 4.45 6.27 19.06; C122 5.85 7.78 17.12; N123 5.25 6.61 16.49; C124 5.99 5.43 16.91; H125 5.50 8.70 16.65; H126 6.95 7.75 16.99; H127 5.66 7.85 18.20; H128 5.45 4.52 16.63; H129 6.15 5.38 17.99; H130 6.99 5.40 16.44", "saddle 2": "Mg77 1.64 5.93 12.83; Mg79 4.31 4.38 12.85; Mg80 4.33 7.50 12.76; Mg82 6.86 2.96 12.90; Mg83 6.85 5.94 12.91; O91 3.62 5.94 14.92; O94 5.97 4.45 13.93; H103 4.52 6.32 14.84; H106 5.94 4.43 14.88; Si109 3.33 6.11 16.62; C110 2.62 7.74 17.27; H111 2.52 8.50 16.49; H112 1.61 7.57 17.67; H113 3.22 8.18 18.07; C114 1.66 5.14 16.70; H115 0.82 5.62 16.18; H116 1.38 5.12 17.76; H117 1.74 4.09 16.39; C118 4.27 4.96 17.79; H119 4.97 4.32 17.23; H120 3.58 4.29 18.30; H121 4.85 5.49 18.53; C122 5.49 8.63 16.93; N123 5.40 7.27 16.44; C124 6.60 6.60 16.87; H125 4.68 9.26 16.56; H126 6.44 9.11 16.61; H127 5.49 8.71 18.03; H128 6.64 5.57 16.49; H129 6.72 6.54 17.96; H130 7.51 7.12 16.49", "the path's end": "Mg77 1.72 5.93 12.91; Mg79 4.28 4.45 12.90; Mg80 4.28 7.41 12.91; Mg82 6.85 2.96 12.86; Mg83 6.85 5.93 12.88; O91 3.42 5.92 14.18; O94 6.01 4.44 13.90; H103 6.04 4.46 14.85; H106 7.95 7.45 15.60; Si109 3.41 5.91 15.80; C110 3.54 7.60 16.63; H111 2.67 8.24 16.45; H112 3.60 7.44 17.71; H113 4.45 8.14 16.34; C114 1.87 5.17 16.62; H115 0.93 5.65 16.31; H116 1.97 5.32 17.70; H117 1.78 4.09 16.46; C118 4.81 4.95 16.63; H119 5.77 5.44 16.48; H120 4.88 3.90 16.32; H121 4.62 4.96 17.71; C122 7.51 8.79 17.06; N123 7.53 7.44 16.53; C124 8.25 6.53 17.40; H125 7.02 9.46 16.35; H126 8.52 9.20 17.28; H127 6.94 8.82 18.00; H128 8.28 5.53 16.95; H129 7.73 6.44 18.35; H130 9.29 6.85 17.61"}, "notes_on_the_results": {"doubts": ["O94–H106 parted between intermediate 2 and the path's end, where no saddle was located, so the saddles given are those of other parts of the step.", "By intermediate 2, H103–N123 formed too. The equation doesn't show that, and the energies include it.", "Another proposed path, which might be lower, came to nothing in DFT. It reacted in another way first."]}, "run_times": ["search for the step's paths with the learned potential PET-MAD and D3(BJ) (130 atoms): 3,725 s on 16 vCPUs (AMD EPYC).", "first guesses at the step's saddles with the learned potential PET-MAD and D3(BJ) (130 atoms): 723 s on 16 vCPUs (AMD EPYC).", "searches for saddles and their ends with a learned potential, and not DFT, 3 runs (130 atoms): 14 to 441 s each on one shared H100.", "turning groups about their bonds, with no energies: 3 s on 4 vCPUs (AMD EPYC).", "relaxations with a learned potential, and not DFT, 2 runs (120 to 130 atoms): 20 to 39 s each on one shared H100.", "checks of the proposed structures with the learned potential PET-MAD and D3(BJ), 2 runs (130 atoms): 63 to 224 s each on 8 vCPUs (AMD EPYC, Intel Xeon).", "r²SCAN+rVV10 relaxation in our DFT code, with the learned potential PET-MAD choosing the steps, 9 runs (108 to 130 atoms): 26 to 147 s each on 16 vCPUs (AMD EPYC, Intel Xeon).", "r²SCAN+rVV10 single point in our DFT code, with a search for lower electronic states, 15 runs (108 to 130 atoms): 30 to 87 s each on 16 vCPUs (AMD EPYC, Intel Xeon).", "r²SCAN+rVV10 relaxation of a molecule in our DFT code, with the learned potential PET-MAD choosing the steps, 3 runs (10 to 22 atoms): 17 to 37 s each on 8 vCPUs (AMD EPYC).", "r²SCAN+rVV10 single point of a molecule in our DFT code, with a search for lower electronic states, 3 runs (10 to 22 atoms): 17 to 52 s each on 8 vCPUs (AMD EPYC).", "r²SCAN+rVV10 search for saddles and their ends in our DFT code, with the learned potential PET-MAD choosing the steps (130 atoms): 6,830 s on 16 vCPUs (AMD EPYC).", "search for the lowest product with the learned potential PET-MAD and D3(BJ) (130 atoms): 407 s on 16 vCPUs (Intel Xeon).", "rev-vdW-DF2 single point of a molecule in our DFT code, with a search for lower electronic states, 2 runs (10 to 22 atoms): 17 to 30 s each on 8 vCPUs (AMD EPYC).", "RPBE single point of a molecule in our DFT code, with a search for lower electronic states, 2 runs (10 to 22 atoms): 12 to 18 s each on 8 vCPUs (AMD EPYC).", "HSE06-D3(BJ) single point of a molecule in our DFT code, with a search for lower electronic states (22 atoms): 15 s on one H200.", "ωB97M-V single point of a molecule in our DFT code, with a search for lower electronic states (22 atoms): 19 s on one H200.", "HSE06-D3(BJ) single point of a molecule in our DFT code, with a search for lower electronic states (10 atoms): 20 s on 8 vCPUs (AMD EPYC).", "ωB97M-V single point of a molecule in our DFT code, with a search for lower electronic states (10 atoms): 58 s on 8 vCPUs (AMD EPYC).", "rev-vdW-DF2 single point in our DFT code, with a search for lower electronic states (108 atoms): 26 s on 16 vCPUs (AMD EPYC).", "RPBE single point in our DFT code, with a search for lower electronic states (108 atoms): 18 s on 16 vCPUs (AMD EPYC).", "HSE06-D3(BJ) single point in our DFT code, with a search for lower electronic states (108 atoms): 12 s on one H200.", "ωB97M-V single point in our DFT code, with a search for lower electronic states (108 atoms): 17 s on one H200.", "rev-vdW-DF2 single points on 6 structures in our DFT code, with a search for lower electronic states (130 atoms): 190 s on 16 vCPUs (AMD EPYC).", "RPBE single points on 6 structures in our DFT code, with a search for lower electronic states (130 atoms): 98 s on 16 vCPUs (AMD EPYC).", "HSE06-D3(BJ) single points on 6 structures in our DFT code, with a search for lower electronic states (130 atoms): 65 s on one H200.", "ωB97M-V single points on 6 structures in our DFT code, with a search for lower electronic states (130 atoms): 111 s on one H200.", "r²SCAN+rVV10 force constants by finite differences in our DFT code, 7 runs (108 to 130 atoms): 320 to 764 s each on 16 vCPUs (AMD EPYC).", "r²SCAN+rVV10 force constants by finite differences in our DFT code, 2 runs (10 to 22 atoms): 70 to 278 s each on 8 vCPUs (AMD EPYC)."]}